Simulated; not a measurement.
{"formula": "VMnFe6", "space_group": "Pm-3", "property": "magnetocrystalline anisotropy and orbital moments", "method": {"name": "r²SCAN with spin–orbit coupling, by second variation with a local stand-in for r²SCAN's exchange–correlation kernel in the spins' response", "program": "dft", "known_error": "We haven't tested its orbital moments against measurements."}, "notes": ["Orbital moments are means over a site's atoms, within atomic spheres, in second variation, and positive where parallel to the atom's spin.", "The finest k-mesh has 432 points, with 65 empty bands and a smearing of 0.1 eV.", "The remaining notes are on the crystal's structure and ground state.", "r²SCAN puts the magnetic metals Cr, Fe and Co too low in energy beside many of their compounds, so one that has been made can seem unstable, most of all where that element is among its competing phases.", "r²SCAN can give a metal moments that are too large, or that the real one lacks, and can choose the wrong order."], "structure": {"cell": {"a": 4.608}, "sites": [["V", "1a", 0, 0, 0], ["Mn", "1b", 0.5, 0.5, 0.5], ["Fe", "6f", 0.2509, 0, 0.5]], "relaxed_in": "r²SCAN", "starting_structure": "a calculated one from the Alexandria database"}, "values": {"anisotropy_constant_MJ_per_m3": null, "spin_magnetisation_T": 1.34, "orbital_moments_μB": {"spins along a": {"V": -0.028, "Fe": 0.04}}}, "ground_state": {"method": "r²SCAN", "program": "dft", "energy_above_hull_meV_per_atom": 118, "magnetic_order": "ferrimagnetic"}, "notes_on_the_results": {"notes": ["In the calculated order, spins are parallel out to 2.31 Å, and opposed in all of the Fe–Mn pairs at 2.57 Å and in all of the Fe–V pairs at 2.58 Å. The real crystal's pattern can be another.", "Spin–orbit coupling is added to the collinear state by second variation. In r²SCAN the spin moments within atomic spheres are V −1.53, Mn −3.04, Fe 2.73 μB.", "The crystal and its order are cubic, so to second order in the coupling no direction is favoured. The fourth-order constant that is left isn't calculated. In a metal it is usually some hundredths of a MJ/m³, but can be much more where an atom has a large orbital moment."]}, "run_times": {"this_property": ["r²SCAN single point with force-theorem magnetic anisotropy (8 atoms, 432 k-points, spin-polarised): 33 s on 4 vCPUs (AMD EPYC)."]}}